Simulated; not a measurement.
{"formula": "Sr2Ge3O8", "space_group": "C2/m", "property": "effective masses", "method": {"name": "r²SCAN without spin–orbit coupling or phonons, as the bare bands' conductivity masses, averaged over each edge's carriers at 300 K", "program": "The DFT code and BoltzTraP2 26.3.1"}, "notes": ["A carrier's mass is the harmonic mean over directions.", "The distance to the next band is the least at one k-point, among the states within 0.1 eV of the edge.", "Coordinates of k are in the reciprocal axes of the conventional cell.", "The remaining notes are on the crystal's structure and ground state.", "The gap in r²SCAN is typically 20 to 30% too narrow, by our tests."], "caution": "Some of these results are doubtful; see the notes after them.", "structure": {"cell": {"a": 11.768, "b": 5.972, "c": 4.97, "beta": 109.84}, "sites": [["Sr", "4i", 0.2778, 0, 0.8311], ["Ge", "2a", 0, 0, 0], ["Ge", "4h", 0, 0.2639, 0.5], ["O", "4i", 0.0936, 0, 0.3969], ["O", "4i", 0.3983, 0, 0.5254], ["O", "8j", 0.0904, 0.218, 0.8828]], "relaxed_in": "r²SCAN", "starting_structure": "a calculated one from the Alexandria database"}, "values": {"electron_mass_mₑ": 0.38, "electron_masses_by_direction_mₑ": {"along b": 0.32, "at 9° from c": 0.39, "at 9° from the normal to the bc plane": 0.48}, "electron_density_of_states_mass_mₑ": 0.38, "effective_density_of_conduction_states_at_300_K_per_cm3": 6e+18, "conduction_bottom_at": "Γ", "distance_to_the_next_conduction_band_eV": 3.25, "hole_mass_mₑ": 4.3, "hole_masses_by_direction_mₑ": {"along b": 2.5, "at 3° from a": 4.4, "at 3° from the normal to the ab plane": 13}, "hole_density_of_states_mass_mₑ": 8.1, "effective_density_of_valence_states_at_300_K_per_cm3": 5.8e+20, "valence_top_at": "zone-boundary point k = (1, 0, −0.5)", "distance_to_the_next_valence_band_eV": 0.18}, "ground_state": {"method": "r²SCAN", "program": "dft", "energy_above_hull_meV_per_atom": 51, "magnetic_order": "none"}, "notes_on_the_results": {"on_the_method": {"known_error": "We have no test on bands as narrow as its holes', whose masses depend strongly on the functional, and whose real carriers often hop as small polarons, while in our tests the electrons' masses of 12 semiconductors were 8% off HSE06's."}}, "run_times": {"this_property": ["r²SCAN single point with band energies, 5 runs (13 atoms, 60 k-points): from 5 s (bands at 95 k-points) to 16 s (bands at 320 k-points) on 16 vCPUs, summing to 45 s.", "r²SCAN single point with band energies (13 atoms, 60 k-points, bands at 1 k-point): 5 s on 4 vCPUs (AMD EPYC).", "BoltzTraP2, band interpolation and Boltzmann transport (13 atoms, 5 bands, 562 irreducible k-points): 8 s on 4 vCPUs (AMD EPYC).", "Together these used 13 vCPU-minutes."]}}